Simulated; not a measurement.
{"formula": "MoCrRh2", "space_group": "I4/mmm", "property": "Bader charges", "method": {"name": "r²SCAN, with Bader's analysis of the density", "program": "our DFT code", "known_error": "In our tests on over 100 crystals, our DFT code's and VASP's mean charges of an element differed by 0.01 e in the median, and by about 0.3 e at most, in perchlorates, where our DFT code's match a calculation with all the electrons."}, "notes": ["A Bader charge is not an oxidation state: in a salt it's usually smaller, and in an alloy it also counts how the atoms share the space.", "Our own script averages the atoms' charges, and gives any maximum of the density on a bond between two like atoms of a non-metal or metalloid to those atoms.", "Electrons between the atoms, as in an electride, count as an atom's unless the density has a maximum there.", "The remaining notes are on the crystal's structure and ground state.", "r²SCAN puts the magnetic metals Cr, Fe and Co too low in energy beside many of their compounds, so one that has been made can seem unstable, most of all where that element is among its competing phases.", "r²SCAN can give a metal moments that are too large, or that the real one lacks, and can choose the wrong order."], "values": {"mean_charges_e": {"Mo": 0.67, "Cr": 0.79, "Rh": -0.73}, "mean_basin_volumes_Å3": {"Mo": 13.7, "Cr": 10.2, "Rh": 15.9}}, "structure": {"cell": {"a": 3.835, "c": 7.577}, "sites": [["Mo", "2a", 0, 0, 0], ["Cr", "2b", 0, 0, 0.5], ["Rh", "4d", 0, 0.5, 0.25]], "relaxed_in": "r²SCAN", "starting_structure": "a calculated one from the Alexandria database"}, "ground_state": {"method": "r²SCAN", "program": "our DFT code", "energy_above_hull_meV_per_atom": 80, "magnetic_order": "antiferromagnetic"}, "run_times": {"this_property": ["Our DFT code, r²SCAN single point with Bader charges (8 atoms, 810 k-points, spin-polarised): 28 s on 4 vCPUs (AMD EPYC)."]}}